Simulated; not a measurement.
{"formula": "YMg11Zn", "space_group": "C2/m", "property": "optical response and colour of a metal", "method": {"name": "r²SCAN", "program": "dft", "known_error": "In our tests on 21 metals, its reflectance near 633 nm missed the measured one by 4 percentage points in the median, but by 19 to 28 in copper, TiN and AuAl₂, and in an earlier test by 38 in VN."}, "notes": ["The spectrum is that of independent particles, without local fields or spin–orbit coupling. The free electrons' damping isn't calculated, but taken as 0.1 eV. The transitions between bands are smeared by 0.1 eV, and their lifetimes, which would smooth peaks and dips, are left out.", "A reflectance is a flat surface's at normal incidence, and the colour is that of its mirror reflection in daylight. They and ε are means over polarisations. The film is free-standing and has that mean ε, and the sunlight is AM1.5G. The sphere is far smaller than the wavelength, and a value for a range is a mean over photon energy.", "The lowest plasmon is taken as the first energy at which ε₁ rises through zero with an ε₂ under 2, or under 5 if that zero is sharp. The strongest peak of energy loss can lie far higher. Over 8 eV ε₁ often grazes zero, so the plasmon can be many eV wide, and another zero could have counted. Its energy hasn't been tested against measurement."], "structure": {"cell": {"a": 5.727, "b": 14.347, "c": 7.638, "beta": 111.05}, "sites": [["Y", "2a", 0, 0, 0], ["Mg", "2c", 0, 0, 0.5], ["Mg", "4e", 0.25, 0.25, 0], ["Mg", "8j", 0.1001, 0.3966, 0.2157], ["Mg", "8j", 0.18, 0.1724, 0.3556], ["Zn", "2d", 0, 0.5, 0.5]], "relaxed_in": "r²SCAN", "starting_structure": "a calculated one from the Alexandria database"}, "values": {"unscreened_plasma_energy_of_free_electrons_eV": 4.6, "least_unscreened_plasma_energy_over_polarisations_eV": 4.04, "polarisation_of_plasmon_and_onset": "in the direction in which the crystal conducts best", "lowest_plasmon_eV": 11.08, "interband_onset_eV": null, "reflectance_percent": {"450 nm": 80, "550 nm": 78, "633 nm": 78, "650 nm": 78}, "permittivity_at_633_nm": {"ε1": -25, "ε2": 24}, "interband_ε2": {"0.5 eV": 108, "0.75 eV": 72, "1 eV": 59, "1.25 eV": 52, "1.5 eV": 40, "2 eV": 22, "3 eV": 6.3, "5 eV": 1.3}, "plasmonic_quality_−ε1/ε2_at_633_nm": 1.0, "colour_CIELAB": {"L*": 91, "a*": 0, "b*": -1, "C*": 1}, "sunlight_absorbed_by_an_opaque_piece_percent": 22, "daylight_through_a_10_nm_film_percent": 17, "width_of_hyperbolic_range_eV": 0.0, "absorption_of_a_small_sphere_in_water_um2_per_um3": {"400 to 700 nm": 8.8, "700 to 1350 nm": 2.6}, "mean_interband_ε2_from_800_to_2500_nm": 63}, "ground_state": {"method": "r²SCAN", "program": "dft", "energy_above_hull_meV_per_atom": 23, "magnetic_order": "none"}, "notes_on_the_results": {"notes": ["The free electrons' plasma energy is 4.60 eV (5.5 along a, 4.1 along b and 4.0 perpendicular to the ab plane). The plasmon is given for light polarised in the direction in which the crystal conducts best. With the transitions between bands, the lowest plasmon lies at 11.08 eV, where that polarisation's ε₁ rises through zero and ε₂, with the free electrons' part, is 0.12.", "For light polarised in the direction in which the crystal conducts best, the ε₂ of the transitions between bands is already over 1 at 0.3 eV, the lowest energy that is looked at, so no onset is given. A clear window, in which it stays under 1 just above the plasmon, is looked for only where the plasmon lies under 5 eV.", "The absorption of a small sphere of it in water has no strong, clear peak between 0.5 and 5 eV, but rises to 246 μm² per μm³ by 5 eV. The sphere's plasmon needs ε₁ near −3.5 and a small ε₂."]}, "run_times": {"this_property": ["r²SCAN single point with independent-particle optics (13 atoms, 240 k-points, 157 bands, k·p interpolation between the k-points): 55 s on 16 vCPUs (AMD EPYC)."]}}